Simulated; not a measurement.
{"formula": "Sr4Fe3MoO12", "space_group": "Im-3m", "property": "electric field gradients and quadrupole couplings", "method": {"name": "r²SCAN+U (U = 2.5 eV on Fe and 2.7 eV on Mo)", "program": "dft", "known_error": "In our tests on 74 crystals, none a known magnet or with a U, 83 quadrupole couplings lay typically 10% from the measured ones, but small ones can be far off, and in four salts with nearly degenerate d orbitals Fe's Mössbauer splittings were mostly 1.6 to 3 times too large."}, "notes": ["The gradients are for atoms at rest. Vzz is the tensor's principal value of largest size. A coupling is the size of eQVzz/h, for the isotope's tabulated quadrupole moment Q (Stone, IAEA, INDC(NDS)-0833, 2021). A site's number counts its element's sites in the structure's order.", "The remaining notes are on the crystal's structure and ground state.", "In our tests on oxides, the gap in r²SCAN with a U missed measured ones by 0.5 eV on average, and was about as often too wide as too narrow.", "r²SCAN+U can choose the wrong magnetic order, or give one to a crystal that really has none."], "caution": "The crystal's structure or ground state is in some doubt; see the notes after the results.", "structure": {"cell": {"a": 7.845}, "sites": [["Sr", "8c", 0.25, 0.25, 0.25], ["Fe", "6b", 0, 0.5, 0.5], ["Mo", "2a", 0, 0, 0], ["O", "12d", 0.25, 0, 0.5], ["O", "12e", 0.2415, 0, 0]], "relaxed_in": "r²SCAN+U (U = 2.5 eV on Fe and 2.7 eV on Mo)", "starting_structure": "a calculated one from the Alexandria database"}, "values": {"sites": {"Sr": {"Vzz_1e21_V_per_m2": 3.0, "asymmetry": 0.18, "isotope": "87Sr", "quadrupole_coupling_size_MHz": 22.1, "highest_NQR_line_MHz": 3.68}, "Fe": {"Vzz_1e21_V_per_m2": -4.45, "asymmetry": 0.12}, "Mo": {"Vzz_1e21_V_per_m2": -2.21, "asymmetry": 0.0, "isotope": "95Mo", "quadrupole_coupling_size_MHz": 1.18, "highest_NQR_line_MHz": 0.353}, "O1": {"Vzz_1e21_V_per_m2": 9.47, "asymmetry": 0.13, "Vzz_axis": "along ⟨100⟩ (towards a neighbouring Fe)", "isotope": "17O", "quadrupole_coupling_size_MHz": 5.86, "highest_NQR_line_MHz": 1.75}, "O2": {"Vzz_1e21_V_per_m2": 2.64, "asymmetry": 0.23, "Vzz_axis": "along ⟨100⟩ (along its bonds to Fe and Mo)", "isotope": "17O", "quadrupole_coupling_size_MHz": 1.63, "highest_NQR_line_MHz": 0.485}}}, "ground_state": {"method": "r²SCAN+U", "program": "dft", "energy_above_hull_meV_per_atom": 14, "magnetic_order": "antiferromagnetic"}, "notes_on_the_results": {"notes": ["By Löwdin's projections, O1's p orbital along the axis of Vzz holds 1.55 electrons, and the two across it 1.75 each on average; O2's p orbital along the axis of Vzz holds 1.62 electrons, and the two across it 1.68 each on average. These counts move charge from anions to cations, so they compare only between sites with like neighbours, and to about 0.03 electron. In our tests such counts followed large changes of a gradient, but not always those of about 10%.", "The gradients are those of the magnetic state, whose order, uneven filling of the orbitals or slight distortion can give a site a gradient or an asymmetry that the structure's symmetry forbids. Where it makes a site's atoms differ, the largest is given. Vzz runs from +5.72 to +9.47 at O1, from +2.03 to +2.64 at O2 and from −4.45 to +2.97 at Fe. An NQR line leaves out the hyperfine field of that order, which would split it.", "The remaining notes are on the crystal's structure and ground state.", "Another structure of this formula, one from the Materials Project in space group P4/mmm, lies 6 meV per atom below the crystal.", "In its magnetic order, a distortion strains the crystal by up to 1.0% and shifts atoms by up to 0.05 Å, which is averaged out in the structure that is given."]}, "run_times": {"this_property": ["r²SCAN+U single point with electric field gradients (40 atoms, 5×5×5 k-mesh, spin-polarised): 30 s on 16 vCPUs (AMD EPYC).", "r²SCAN+U single point (40 atoms, 5×5×5 k-mesh, spin-polarised): 41 s on 16 vCPUs (AMD EPYC).", "Together these used 19 vCPU-minutes."]}}